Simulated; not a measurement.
{"material": "amorphous SiO₂/largely crystalline HfO₂ with an oxide layer of 50% Ta and 50% Y", "family": "dipole layers between amorphous silica and largely crystalline hafnia", "design": {"dopant": "Y", "codopant": "Ta", "share": 50}, "added_cations_1e14_per_cm2": {"Ta": 3.63, "Y": 3.63}, "method": "Learned potentials made this structure. NEP89 quenched the two films, and PET-MAD relaxed them, and then, with every mass set to 25 u, melted the middle of the stack at 5000 K, held it at 3200 K for 4.5 ps, cooled it to 1400 K in 9 ps and then to 100 K, and relaxed it. r²SCAN at 500 eV (PAW, Γ point, dipole correction) then relaxed it for up to 12 steps, towards 0.12 eV/Å. Atoms tagged 0 stayed where the potentials put them, and those tagged 2 moved as one body. The undoped stacks' and crystalline oxides' values were calculated beforehand in the DFT code, with the same PAW files. A threshold shift is the vacuum step of a blank, which is the same stack with a layer of HfO₂, less this stack's.", "check_against_measurements": "This method missed its check: for six elements, differences between mean shifts were 0.32 V off, where 0.25 was allowed and predicting no change gives 0.44. That supports a large change's direction, and not its size. The other quantities are unchecked. Measured with Y alone, in other stacks: −0.14 V for 0.1 nm of its oxide, and −0.22 V for 0.7 nm (Zheng et al., IEEE Transactions on Electron Devices, 2022).", "limits": "There is no silicon channel, gate metal or fixed charge, and the layer was put at the interface by hand. The potentials have no explicit long-range electrostatics. PET-MAD's energies favour large dipoles more than r²SCAN's do, so it probably exaggerates differences between layers. The slab's free faces can set its gap. The melt's height is fixed by an assumed volume for each oxide, which the added thickness mostly repeats.", "note": "This is one small glass. Its step scatters from glass to glass by 0.6 to 1.2 V, depending on the layer, so only the mean of many is a prediction. A state's shares are as the DFT code divides it among the atoms, and another division would give other shares.", "zero_of_the_shifts": "The blank only adds HfO₂ to HfO₂, which should shift nothing, yet its vacuum step lies 0.26 ± 0.05 V from that of the stack with no layer, for an unknown cause. So the zero of these shifts is unsure by about that much, and those from the blank were mostly more negative than the measured ones. This layer's mean shift is negative from the blank and positive from the stack with no layer, so the calculation doesn't show which way it moves a threshold.", "threshold_shift_of_all_cells_V": {"mean": -0.255, "standard_error": 0.076, "cells": 125, "mean_from_the_stack_with_no_layer": 0.014}, "r2SCAN": {"vacuum_step_hafnia_less_silica_eV": -1.651, "slab_gap_eV": 3.959, "highest_filled_state_shares": {"O": 0.95, "Si": 0.02, "Hf": 0.01, "Y": 0.02, "Ta": 0.01}, "lowest_empty_state_shares": {"O": 0.34, "Si": 0.0, "Hf": 0.14, "Y": 0.02, "Ta": 0.49}, "threshold_shift_V": -0.21, "largest_force_left_eV_per_angstrom": 0.098, "dopants": {"Ta": {"effective_coordination_number": 5.28, "oxygen_bond_angstrom": 1.961, "share_of_its_oxygens_on_Si": 0.25, "share_of_its_oxygens_on_Hf": 0.6}, "Y": {"effective_coordination_number": 5.06, "oxygen_bond_angstrom": 2.239, "share_of_its_oxygens_on_Si": 0.32, "share_of_its_oxygens_on_Hf": 0.53}}, "Si_O_Si_bridges": 40, "oxygens_on_one_Si": 16, "O_O_bonds": 0}, "structure_from_the_learned_potentials": {"cell_angstrom": [10.5, 10.5, 29.0], "elements": "O O O O Si O Si O O O O O Si O O Si Si Si O Si Si O O O Si O Si O O Si O O O Si O O O O O Si Si O O Si O O O O O Si Si O O O O O O Si Si O Si O O O Si Si O O Si O O Si O Hf Hf O O O O O O O O O O O O Hf O O Hf Hf O O O Hf Hf O O Hf O Hf Hf O Hf Hf Hf Hf O O Hf O Hf O O O O O O O O O O Hf O O O O Hf Hf Hf Hf O O O O Hf O Hf O O Hf O O Y O O O Y O O O O Ta O O Y Ta O O Y O O Ta O O Ta O", "tags": "010011110010000101000110111100010010000011101100100010111111000110101101212112222211122112221222111211121121112222121111211121222112122222212111111111111111111111111111", "positions_angstrom": [[7.958, 3.794, 7.379], [5.976, 8.352, 9.754], [5.118, 6.359, 5.079], [9.864, 5.05, 5.828], [2.971, 9.57, 9.316], [0.941, 2.844, 9.572], [4.477, 4.43, 9.899], [7.767, 0.381, 9.911], [9.252, 0.925, 7.53], [0.346, 1.408, 5.397], [8.303, 3.078, 14.38], [6.62, 9.999, 7.393], [1.799, 3.466, 8.341], [5.679, 4.941, 7.168], [5.818, 0.955, 5.22], [0.793, 7.92, 11.723], [1.825, 1.175, 6.075], [1.755, 2.908, 15.129], [1.164, 7.209, 6.286], [4.845, 2.131, 5.771], [5.746, 4.946, 5.535], [5.939, 3.803, 9.414], [6.355, 0.387, 12.304], [1.703, 10.051, 6.08], [7.022, 3.764, 15.036], [2.025, 7.032, 12.166], [8.486, 7.434, 11.902], [7.718, 6.71, 13.144], [5.318, 7.782, 7.408], [0.31, 5.913, 6.86], [3.46, 8.271, 5.734], [4.232, 3.996, 11.472], [8.858, 8.914, 8.559], [5.643, 9.071, 8.342], [3.409, 8.462, 10.401], [2.117, 8.838, 8.159], [7.311, 4.863, 5.07], [4.976, 3.59, 5.019], [1.847, 2.175, 7.363], [2.095, 8.552, 6.561], [9.53, 7.542, 9.208], [9.991, 7.332, 12.474], [10.313, 0.394, 9.763], [9.296, 1.217, 5.901], [8.031, 8.97, 11.786], [3.27, 3.858, 8.95], [4.357, 10.012, 8.66], [9.771, 6.56, 7.885], [8.522, 6.87, 10.342], [6.4, 3.652, 7.852], [5.002, 7.804, 5.808], [8.697, 2.614, 5.325], [0.375, 7.9, 10.109], [8.28, 0.032, 5.351], [2.335, 0.437, 9.88], [1.056, 1.634, 11.814], [4.484, 6.055, 9.826], [9.004, 0.028, 8.88], [7.68, 0.03, 11.521], [5.105, 7.325, 12.042], [6.719, 10.214, 5.756], [3.318, 1.574, 5.497], [5.481, 2.404, 7.281], [4.213, 10.215, 18.075], [1.036, 1.347, 10.219], [8.514, 4.124, 5.882], [5.603, 3.513, 14.259], [6.064, 8.851, 5.131], [8.202, 6.51, 14.706], [8.973, 0.824, 12.225], [1.253, 4.799, 7.592], [4.766, 7.516, 10.515], [6.224, 2.408, 22.158], [8.374, 9.671, 19.855], [7.688, 2.405, 23.55], [2.701, 1.942, 15.972], [2.468, 4.356, 19.6], [0.971, 5.908, 22.161], [0.971, 9.412, 22.157], [0.974, 2.411, 22.167], [8.946, 9.421, 21.96], [3.735, 7.662, 23.916], [9.827, 0.631, 20.356], [7.678, 7.639, 20.077], [2.491, 6.85, 17.872], [6.541, 4.153, 23.98], [3.698, 9.422, 21.961], [2.173, 0.439, 17.181], [5.589, 0.38, 15.876], [3.733, 4.16, 23.927], [5.111, 7.656, 22.451], [7.693, 5.905, 23.549], [9.71, 10.181, 14.602], [1.296, 7.66, 23.97], [8.949, 2.409, 21.968], [5.105, 0.658, 22.45], [3.588, 7.799, 16.214], [4.932, 7.775, 20.145], [2.388, 7.663, 20.24], [10.355, 0.661, 22.452], [8.002, 0.142, 16.753], [0.883, 7.919, 18.757], [3.571, 9.395, 19.875], [6.546, 7.656, 23.976], [3.5, 6.031, 19.793], [4.176, 2.81, 13.109], [7.693, 9.409, 23.546], [3.751, 2.506, 19.815], [1.812, 9.717, 18.906], [7.074, 3.1, 16.565], [2.443, 5.908, 23.546], [6.22, 9.407, 22.161], [2.442, 2.409, 23.555], [8.981, 4.16, 23.924], [7.767, 4.14, 19.891], [1.289, 0.658, 23.979], [9.709, 2.708, 18.085], [5.004, 5.899, 18.452], [5.45, 7.957, 17.008], [7.59, 6.094, 18.147], [8.98, 0.657, 23.925], [10.242, 7.426, 20.33], [4.468, 0.672, 20.422], [8.908, 5.904, 19.771], [6.538, 0.658, 23.976], [2.715, 9.488, 15.969], [3.731, 0.661, 23.923], [1.292, 4.162, 23.981], [10.358, 7.661, 22.448], [8.845, 2.379, 19.88], [0.724, 6.072, 16.119], [10.357, 4.157, 22.456], [7.451, 1.099, 19.252], [8.948, 5.911, 21.964], [8.985, 7.662, 23.917], [3.7, 5.906, 21.964], [2.442, 9.412, 23.545], [3.698, 2.413, 21.969], [5.105, 4.154, 22.455], [10.281, 4.087, 20.267], [6.222, 5.904, 22.164], [0.867, 3.773, 18.512], [0.23, 0.327, 16.797], [0.353, 7.995, 16.619], [6.295, 4.142, 18.342], [7.128, 5.406, 15.262], [2.449, 6.369, 15.212], [4.428, 7.933, 14.446], [9.154, 1.984, 16.022], [2.62, 3.718, 14.002], [0.537, 2.011, 14.452], [0.031, 5.736, 18.182], [6.614, 9.412, 18.702], [0.078, 0.549, 13.071], [4.892, 4.121, 20.311], [5.101, 2.206, 18.282], [3.627, 6.294, 13.229], [5.964, 0.522, 17.645], [8.255, 7.947, 15.54], [3.807, 0.964, 13.249], [5.138, 9.952, 13.856], [1.046, 3.93, 16.289], [2.095, 2.053, 18.689], [9.374, 9.361, 16.33], [0.839, 9.489, 12.328], [9.703, 5.907, 14.937], [6.272, 7.426, 18.601], [9.472, 8.997, 18.371]]}, "structure_after_r2SCAN": {"cell_angstrom": [10.5, 10.5, 29.0], "elements": "O O O O Si O Si O O O O O Si O O Si Si Si O Si Si O O O Si O Si O O Si O O O Si O O O O O Si Si O O Si O O O O O Si Si O O O O O O Si Si O Si O O O Si Si O O Si O O Si O Hf Hf O O O O O O O O O O O O Hf O O Hf Hf O O O Hf Hf O O Hf O Hf Hf O Hf Hf Hf Hf O O Hf O Hf O O O O O O O O O O Hf O O O O Hf Hf Hf Hf O O O O Hf O Hf O O Hf O O Y O O O Y O O O O Ta O O Y Ta O O Y O O Ta O O Ta O", "tags": "010011110010000101000110111100010010000011101100100010111111000110101101212112222211122112221222111211121121112222121111211121222112122222212111111111111111111111111111", "positions_angstrom": [[7.958, 3.794, 7.379], [5.956, 8.326, 9.747], [5.118, 6.359, 5.079], [9.864, 5.05, 5.828], [2.961, 9.584, 9.306], [0.974, 2.834, 9.601], [4.458, 4.376, 9.91], [7.705, 0.278, 9.874], [9.252, 0.925, 7.53], [0.346, 1.408, 5.397], [8.084, 2.54, 14.144], [6.62, 9.999, 7.393], [1.799, 3.466, 8.341], [5.679, 4.941, 7.168], [5.818, 0.955, 5.22], [0.755, 7.725, 11.648], [1.825, 1.175, 6.075], [1.611, 2.415, 15.06], [1.164, 7.209, 6.286], [4.845, 2.131, 5.771], [5.746, 4.946, 5.535], [5.931, 3.804, 9.416], [6.221, 0.126, 12.184], [1.703, 10.051, 6.08], [6.811, 3.252, 14.776], [1.993, 6.796, 11.975], [8.445, 7.218, 11.782], [7.65, 6.294, 12.849], [5.318, 7.782, 7.408], [0.31, 5.913, 6.86], [3.46, 8.271, 5.734], [4.119, 3.853, 11.436], [8.858, 8.914, 8.559], [5.643, 9.071, 8.342], [3.375, 8.46, 10.382], [2.117, 8.838, 8.159], [7.311, 4.863, 5.07], [4.976, 3.59, 5.019], [1.847, 2.175, 7.363], [2.095, 8.552, 6.561], [9.498, 7.522, 9.166], [9.944, 7.128, 12.384], [10.286, 0.38, 9.738], [9.296, 1.217, 5.901], [7.976, 8.759, 11.737], [3.28, 3.874, 8.901], [4.357, 10.012, 8.66], [9.771, 6.56, 7.885], [8.484, 6.758, 10.207], [6.4, 3.652, 7.852], [5.002, 7.804, 5.808], [8.697, 2.614, 5.325], [0.341, 7.834, 10.055], [8.28, 0.032, 5.351], [2.324, 0.452, 9.859], [0.956, 1.478, 11.833], [4.472, 6.01, 9.989], [8.976, 0.018, 8.865], [7.588, -0.181, 11.46], [5.022, 7.477, 12.077], [6.719, 10.214, 5.756], [3.318, 1.574, 5.497], [5.481, 2.404, 7.281], [3.849, 9.422, 17.788], [0.998, 1.321, 10.225], [8.514, 4.124, 5.882], [5.382, 2.981, 14.043], [6.064, 8.851, 5.131], [8.049, 5.975, 14.414], [8.878, 0.615, 12.136], [1.253, 4.799, 7.592], [4.733, 7.537, 10.522], [5.792, 1.728, 21.904], [8.015, 8.973, 19.601], [7.257, 1.726, 23.297], [2.496, 1.381, 15.876], [2.091, 3.705, 19.404], [0.539, 5.228, 21.908], [0.539, 8.733, 21.904], [0.542, 1.731, 21.914], [8.515, 8.741, 21.707], [3.303, 6.982, 23.663], [9.441, -0.05, 20.108], [7.292, 6.948, 19.845], [2.139, 6.228, 17.6], [6.109, 3.474, 23.726], [3.266, 8.742, 21.708], [1.829, -0.168, 16.972], [5.276, -0.278, 15.649], [3.301, 3.48, 23.674], [4.679, 6.976, 22.198], [7.262, 5.225, 23.296], [9.453, 9.775, 14.394], [0.864, 6.981, 23.716], [8.517, 1.729, 21.715], [4.673, -0.022, 22.196], [3.278, 7.368, 16.028], [4.534, 7.09, 19.9], [1.982, 6.981, 19.992], [9.923, -0.019, 22.199], [7.673, -0.496, 16.532], [0.491, 7.271, 18.53], [3.18, 8.706, 19.629], [6.114, 6.976, 23.722], [3.121, 5.37, 19.532], [3.946, 2.373, 12.894], [7.262, 8.73, 23.293], [3.37, 1.835, 19.571], [1.455, 9.065, 18.655], [6.812, 2.603, 16.303], [2.011, 5.228, 23.293], [5.789, 8.728, 21.908], [2.01, 1.73, 23.302], [8.549, 3.48, 23.67], [7.395, 3.454, 19.631], [0.857, -0.022, 23.726], [9.38, 2.088, 17.832], [4.632, 5.214, 18.205], [5.177, 7.294, 16.775], [7.228, 5.407, 17.895], [8.548, -0.022, 23.672], [9.813, 6.816, 20.092], [4.068, -0.012, 20.15], [8.531, 5.233, 19.508], [6.106, -0.022, 23.722], [2.294, 8.979, 15.64], [3.299, -0.019, 23.67], [0.861, 3.482, 23.728], [9.926, 6.981, 22.195], [8.485, 1.702, 19.609], [0.551, 5.541, 15.882], [9.925, 3.478, 22.202], [7.088, 0.449, 18.97], [8.516, 5.231, 21.711], [8.553, 6.982, 23.664], [3.269, 5.226, 21.71], [2.01, 8.733, 23.292], [3.266, 1.733, 21.716], [4.674, 3.475, 22.202], [9.891, 3.437, 20.034], [5.79, 5.224, 21.911], [0.507, 3.179, 18.3], [-0.102, -0.244, 16.628], [0.068, 7.426, 16.387], [5.914, 3.449, 18.099], [6.925, 4.896, 14.891], [2.232, 5.929, 14.93], [4.234, 7.475, 14.36], [8.803, 1.377, 15.794], [2.457, 3.209, 13.927], [0.327, 1.588, 14.431], [-0.313, 5.155, 17.978], [6.255, 8.728, 18.505], [-0.043, 0.256, 12.988], [4.506, 3.439, 20.061], [4.731, 1.489, 18.031], [3.557, 5.964, 13.021], [5.612, -0.19, 17.416], [8.039, 7.394, 15.253], [3.587, 0.53, 13.009], [4.905, 9.43, 13.486], [0.934, 3.46, 16.188], [1.709, 1.424, 18.485], [9.103, 8.804, 16.078], [0.853, 9.263, 12.265], [9.528, 5.345, 14.685], [5.904, 6.728, 18.368], [9.115, 8.346, 18.103]]}, "run_times": ["melt and quench of 2 cells with the learned potential PET-MAD, 64 runs (168 atoms): 2,266 to 6,217 s each on 4 vCPUs (AMD EPYC, Intel Xeon).", "r²SCAN relaxation, 128 runs (168 atoms): 132 to 744 s each on 16 vCPUs (AMD EPYC, Intel Xeon).", "HSE06 single point, 4 runs (168 atoms): 416 to 631 s each on 16 vCPUs (AMD EPYC)."]}